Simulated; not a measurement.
{"formula": "Rb2W3O9(TeO3)", "space_group": "P31c", "property": "phonon spectrum", "method": {"name": "harmonic phonons by finite displacements in r²SCAN", "program": "The DFT code for the forces and phonopy 4.13 for the interpolation, with our own scripts for the force constants and sums", "known_error": "In our tests of r²SCAN on insulators without moments, the highest optical frequency at Γ, without any longitudinal shift, was typically 1.3% from the measured one (91 crystals) and the entropy at 298 K 1.2% (62), with nine in ten within about 6 and 4%, but one soft polar mode was 30% too low."}, "notes": ["The force constants are from frozen waves at 4 distinct wavevectors, on a superlattice that is at least 14 Å across.", "The LO–TO splitting is from Born charges and ε∞ found by perturbation theory with r²SCAN.", "The sums over the modes are given whether or not the crystal survives to each temperature, and leave out anharmonicity and thermal expansion.", "An instability between the calculated wavevectors could be missed, as could a weak one to a uniform strain.", "The Debye temperature is that of a Debye spectrum with the same mean frequency, and can lie far from the usual one, which rests on the sound waves.", "The dispersion's lines are in the reciprocal axes of the conventional cell, and run from Γ up to the wave that doubles the primitive cell. A point with * is interpolated, which is least sure for the lowest branches, and can make a real mode imaginary. At ζ = 0 the longitudinal modes have their shift for that direction. Only the lowest and the highest modes are listed, and … stands for the rest.", "The values leave out spin–orbit coupling.", "The remaining notes are on the crystal's structure and ground state.", "In a wide-gap oxide of Ti, V, Nb, Ta, Mo or W, the gap in r²SCAN is typically 0 to 15% below the measured edge of absorption, by our tests.", "With spin–orbit coupling a gap in r²SCAN is usually too narrow, so it needn't be nearer the real one than the gap without."], "caution": "The crystal's structure or ground state is in some doubt; see the notes after the results.", "structure": {"cell": {"a": 7.315, "c": 12.216}, "sites": [["Rb", "2b", "1/3", "2/3", 0], ["Rb", "2b", "1/3", "2/3", 0.3826], ["W", "6c", 0.1452, 0.339, 0.7137], ["Te", "2a", 0, 0, 0.4549], ["O", "6c", 0.0881, 0.5487, 0.7534], ["O", "6c", 0.1273, 0.248, 0.2033], ["O", "6c", 0.1322, 0.2616, 0.8811], ["O", "6c", 0.1941, 0.3932, 0.5743]], "relaxed_in": "r²SCAN", "starting_structure": "a measured one from the Crystallography Open Database"}, "values": {"has_imaginary_modes": false, "highest_frequency_cm-1": 976, "optical_frequencies_at_gamma_cm-1": [23, 23, 49, 49, 52, 52, 52, 54, 56, 56, 60, 60, 62, 72, 76, 86, 91, 92, 92, 98, 98, 128, 128, 128, 128, 140, 141, 141, 147, 147, 167, 175, 175, 179, 179, 184, 187, 205, 207, 214, 214, 227, 227, 233, 251, 267, 267, 269, 269, 272, 272, 287, 287, 292, 292, 320, 320, 325, 325, 331, 336, 343, 360, 360, 367, 367, 392, 412, 412, 415, 415, 418, 428, 431, 431, 433, 433, 459, 461, 481, 491, 602, 602, 605, 605, 655, 655, 660, 660, 665, 673, 734, 738, 751, 799, 850, 850, 851, 851, 920, 952, 971, 971, 972, 972], "frequencies_at_zone_boundary_cm-1": {"A": [17, 17, 17, 17, 41, 41, 50, 50, 50, 50, 57, 57, 58, 58, 58, 58, 75, 75, 92, 92, 95, 95, 95, 95, 128, 128, 128, 128, 145, 145, 145, 145, 152, 152, 177, 177, 177, 177, 189, 189, 208, 208, 218, 218, 218, 218, 244, 244, 269, 269, 270, 270, 270, 270, 290, 290, 290, 290, 323, 323, 323, 323, 336, 336, 363, 363, 363, 363, 389, 389, 414, 414, 414, 414, 427, 427, 432, 432, 432, 432, 460, 460, 491, 491, 603, 603, 603, 603, 658, 658, 658, 658, 673, 673, 738, 738, 799, 799, 851, 851, 851, 851, 953, 953, 971, 971, 971, 971], "M": [36, 36, 38, 42, 49, 50, 50, 51, 52, 54, 56, 58, 60, 61, 66, 76, 78, 80, 86, 87, 110, 112, 116, 118, 128, 130, 134, 140, 140, 141, 155, 159, 160, 165, 177, 177, 181, 190, 193, 196, 196, 201, 204, 215, 230, 233, 244, 255, 261, 263, 267, 269, 272, 273, 282, 285, 292, 294, 322, 325, 326, 334, 339, 353, 361, 367, 372, 383, 385, 394, 402, 406, 415, 416, 421, 424, 425, 429, 453, 454, 462, 463, 469, 471, 603, 605, 646, 653, 658, 659, 694, 694, 726, 727, 733, 744, 834, 837, 848, 849, 853, 864, 933, 941, 959, 960, 971, 972], "L": [37, 37, 45, 45, 48, 48, 51, 51, 53, 53, 56, 56, 58, 58, 70, 70, 80, 80, 83, 83, 112, 112, 117, 117, 129, 129, 137, 137, 142, 142, 158, 158, 162, 162, 177, 177, 186, 186, 192, 192, 199, 199, 209, 209, 231, 231, 249, 249, 260, 260, 265, 265, 273, 273, 287, 287, 291, 291, 325, 325, 333, 333, 352, 352, 368, 368, 371, 371, 388, 388, 404, 404, 415, 415, 423, 423, 426, 426, 453, 453, 462, 462, 470, 470, 604, 604, 651, 651, 657, 657, 694, 694, 727, 727, 737, 737, 836, 836, 849, 849, 857, 857, 938, 938, 960, 960, 972, 972]}, "dispersion_cm-1": {"(ζ, 0, 0)": {"ζ = 0": [0, 0, 0, 23, 23, 49, 51, 52, 52, 52, 54, 56, 56, 60, 61, 62, 72, 76, "…", 952, 971, 972, 972, 972], "ζ = 1/4*": [21, 32, 33, 42, 46, 49, 50, 54, 55, 55, 55, 58, 59, 62, 71, "…", 946, 966, 969, 971, 973], "ζ = 1/2": [36, 36, 38, 42, 49, 50, 50, 51, 52, 54, 56, 58, 60, 61, 66, "…", 941, 959, 960, 971, 972]}, "(ζ, ζ, 0)": {"ζ = 0": [0, 0, 0, 23, 23, 49, 51, 52, 52, 52, 54, 56, 56, 60, 61, 62, 72, 76, "…", 952, 971, 972, 972, 972], "ζ = 1/3*": [41, 41, 41, 46, 49, 49, 52, 52, 54, 60, 61, 61, 66, 69, 69, 81, 83, 83, 86, 94, 94, 97, 100, 100, "…", 858, 858, 934, 941, 953, 953, 976, 976], "ζ = 1/2": [36, 36, 38, 42, 49, 50, 50, 51, 52, 54, 56, 58, 60, 61, 66, "…", 941, 959, 960, 971, 972]}, "(0, 0, ζ)": {"ζ = 0": [0, 0, 0, 23, 23, 49, 49, 52, 52, 52, 56, 56, 59, 60, 60, 62, 72, 78, 91, 92, 92, 92, 98, 98, "…", 851, 851, 952, 954, 971, 971, 972, 972], "ζ = 1/4*": [9, 9, 21, 21, 22, 49, 49, 51, 51, 51, 56, 56, 58, 58, 60, 60, 73, 77, 92, 92, 93, 93, "…", 851, 851, 952, 953, 971, 971, 972, 972], "ζ = 1/2": [17, 17, 17, 17, 41, 41, 50, 50, 50, 50, 57, 57, 58, 58, 58, 58, 75, 75, 92, 92, 95, 95, 95, 95, 128, 128, 128, 128, 145, 145, 145, 145, 152, 152, 177, 177, 177, 177, 189, 189, 208, 208, 218, 218, 218, 218, "…", 738, 738, 799, 799, 851, 851, 851, 851, 953, 953, 971, 971, 971, 971]}}, "density_of_states": {"bin_width_cm-1": 50, "percent_of_modes": [6, 15, 7, 10, 6, 10, 5, 6, 8, 5, 0, 0, 3, 5, 3, 0, 3, 2, 2, 4]}, "mean_frequency_cm-1": 351, "mean_frequency_by_element_cm-1": {"Rb": 59, "W": 193, "Te": 194, "O": 453}, "debye_temperature_of_the_mean_frequency_K": 674, "widest_gap_cm-1": 110, "branch_groups": [{"branches": 24, "range_cm-1": [0, 118], "kinetic_energy_percent": {"Rb": 49, "W": 30, "O": 13}}, {"branches": 34, "range_cm-1": [128, 307], "kinetic_energy_percent": {"O": 65, "W": 24}}, {"branches": 26, "range_cm-1": [314, 492], "kinetic_energy_percent": {"O": 92}}, {"branches": 12, "range_cm-1": [602, 751], "kinetic_energy_percent": {"O": 94}}, {"branches": 6, "range_cm-1": [799, 864], "kinetic_energy_percent": {"O": 92}}, {"branches": 6, "range_cm-1": [920, 976], "kinetic_energy_percent": {"O": 97}}], "zero_point_energy_meV_per_atom": 65.4, "vibrational_free_energy_meV_per_atom": {"50 K": 65, "100 K": 62, "200 K": 48, "298 K": 27, "600 K": -75, "1000 K": -264}, "vibrational_entropy_J_per_K_mol_atoms": {"50 K": 3.5, "100 K": 8.5, "200 K": 17.4, "298 K": 24.4, "600 K": 39.2, "1000 K": 51.3}, "isochoric_heat_capacity_J_per_K_mol_atoms": {"50 K": 5.2, "100 K": 9.8, "200 K": 15.8, "298 K": 19.1, "600 K": 22.9, "1000 K": 24.1}, "isochoric_specific_heat_at_298_K_J_per_g_K": 0.329, "mean_on_site_force_constant_N_per_m": {"Rb": 21, "W": 734, "Te": 484, "O": 255}, "rms_displacement_along_one_axis_at_298_K_Å": {"Rb": 0.179, "W": 0.082, "Te": 0.09, "O": 0.111}, "rms_displacement_along_one_axis_at_0_K_Å": {"Rb": 0.061, "W": 0.029, "Te": 0.034, "O": 0.06}, "rms_displacement_by_axis_at_298_K_Å": {"Rb": {"c": 0.162, "perpendicular to c": 0.187}, "W": {"c": 0.097, "perpendicular to c": 0.073}, "Te": {"c": 0.085, "perpendicular to c": 0.092}, "O": {"c": 0.117, "perpendicular to c": 0.107}}}, "ground_state": {"method": "r²SCAN", "program": "dft", "energy_above_hull_meV_per_atom": 0, "magnetic_order": "none"}, "notes_on_the_results": {"notes": ["The optical frequencies at Γ are without the shift of the longitudinal modes, which takes none above the highest.", "The zone's boundary is listed only where a wave doubles the cell. The softest mode there has 47% of its kinetic energy on W, 26% on Rb, 17% on O and 10% on Te, and moves the atoms mostly perpendicular to c. Rb moves furthest.", "The remaining notes are on the crystal's structure and ground state.", "The crystal's relaxation moved far from the starting structure.", "The ground state's band edges weren't searched for again with spin–orbit coupling, so its gap with that may be too wide."]}, "run_times": {"this_property": ["r²SCAN single point, 163 runs: from 19 s (36 atoms, 4×4×4 k-mesh) to 94 s (72 atoms, 32 k-points) on 16 vCPUs (AMD EPYC), summing to 2.5 h.", "r²SCAN DFPT permittivity and Born charges with their ground state (36 atoms, 32 k-points, further k-points of its own for the field's response): 36 s on 16 vCPUs (AMD EPYC).", "phonopy, phonon spectrum and thermal properties from given force constants (36 atoms): 8 s on 4 vCPUs (AMD EPYC).", "phonopy, phonon density of states from given force constants (36 atoms): 4 s on 4 vCPUs (AMD EPYC).", "phonopy, phonon dispersion from given force constants (36 atoms): 2 s on 4 vCPUs (AMD EPYC).", "Together these used 40 vCPU-hours."]}}